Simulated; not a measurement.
{"formula": "PbHfS3", "space_group": "Pnma", "property": "spin–orbit splittings at the band edges", "method": {"name": "r²SCAN with spin–orbit coupling", "program": "dft", "known_error": "In our tests on 11 semiconductors with no atom heavier than tellurium, r²SCAN's split-off energies were typically 5% under the measured ones (in Carrier and Wei, arXiv:cond-mat/0403409), while its gaps are usually too narrow, and its spin splittings have had only one test against measurement (Sakano et al., arXiv:1205.3005)."}, "notes": ["The bands, and so the gap, were made self-consistent with spin–orbit coupling, with no atom moved.", "The crystal has an inversion, which with time reversal keeps every level twofold, so no band's spins are split.", "Coordinates of k are in the reciprocal axes of the conventional cell."], "caution": "The crystal's structure or ground state is in some doubt; see the notes after the results.", "values": {"r²SCAN_gap_without_the_coupling_eV": 1.73, "r²SCAN_gap_with_the_coupling_eV": 1.64, "valence_top_at": "near k = (0.17, 0, 0)", "conduction_bottom_at": "near k = (0, 0.5, 0.33)", "valence_spin_splitting_meV": 0, "valence_spin_splitting_coefficient_α_eV_Å": 0, "conduction_spin_splitting_meV": 0, "conduction_spin_splitting_coefficient_α_eV_Å": 0}, "structure": {"cell": {"a": 9.181, "b": 3.765, "c": 14.055}, "sites": [["Pb", "4c", 0.0249, 0.25, 0.1734], ["Hf", "4c", 0.1644, 0.25, 0.5492], ["S", "4c", 0.0107, 0.25, 0.3961], ["S", "4c", 0.1725, 0.25, 0.9911], ["S", "4c", 0.2696, 0.25, 0.7131]], "relaxed_in": "r²SCAN", "starting_structure": "a measured one from the Crystallography Open Database"}, "ground_state": {"method": "r²SCAN", "program": "dft", "energy_above_hull_meV_per_atom": 0, "magnetic_order": "none"}, "notes_on_the_results": {"notes": ["Without the coupling, neither edge is a threefold level that lies clear of the other bands, so no split-off energy is given.", "The remaining notes are on the crystal's structure and ground state.", "Spin–orbit coupling narrows the gap in r²SCAN little, if at all. In our tests on such compounds of Pb, Bi or Po, that gap was typically 20 to 30% narrower than HSE06's, which may itself be too wide."]}, "run_times": {"this_property": ["r²SCAN+SOC single point with band energies (20 atoms, 20 k-points, with a search for the band edges over many further k-points): 37 s on 16 vCPUs (AMD EPYC)."]}}